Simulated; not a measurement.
{"formula": "ZrFeRhIn", "space_group": "F-43m", "property": "magnetic ground state among collinear orders", "method": {"name": "r²SCAN", "program": "dft", "known_error": "On metals of V to Ni other than oxides and halides in our tests, it told rightly whether a magnet has a net moment or is an antiferromagnet in 82 of 96, made strong magnets' net moments 14% too large on average, and gave moments to 13 of 22 that have no magnetic order. Its competing phases and elements may have used any of our builds. Put on one zero, their energies agreed within 0.13 meV per atom in nine of ten, but about one magnetic run in fifty ended in another state."}, "notes": ["The moments are spins alone, and a site's is that within a sphere whose radius is about 0.4 of its atom's shortest bond.", "r²SCAN puts the magnetic metals Cr, Fe and Co too low in energy beside many of their compounds, so one that has been made can seem unstable, most of all where that element is among its competing phases.", "Plain r²SCAN's moments in the antiferromagnetic metals that we tested were about right where the measured ones are large, but 1 to 2 μB too high where those are about 2 μB or less. Plain r²SCAN also gives moments, small or large, to many metals that have no magnetic order."], "caution": "Some of these results are doubtful; see the notes after them.", "structure": {"cell": {"a": 6.45}, "sites": [["Zr", "4a", 0, 0, 0], ["Fe", "4c", 0.25, 0.25, 0.25], ["Rh", "4d", 0.75, 0.75, 0.75], ["In", "4b", 0.5, 0.5, 0.5]], "relaxed_in": "r²SCAN", "starting_structure": "a calculated one from the Open Quantum Materials Database"}, "values": {"magnetic_order": "antiferromagnetic", "kind_of_order_is_decided_in_this_method": true, "net_moment_μB_per_formula_unit": 0.0, "site_moments_μB": {"Zr": [0.06, -0.06], "Fe": [2.69, -2.69], "Rh": [0.15, -0.15]}, "list_of_orders_from_another_structure_or_filling": [{"order": "the ground state's order (spins opposed in 2/3 of the Fe–Fe pairs at 4.55 Å and none at 6.43 Å)", "energy_meV_per_magnetic_atom": -222}, {"order": "spins opposed in 2/3 of the Fe–Fe pairs at 4.55 Å and 1/3 at 6.43 Å", "energy_meV_per_magnetic_atom": -172}, {"order": "spins opposed in half of the Fe–Fe pairs at 4.55 Å and all at 6.43 Å", "energy_meV_per_magnetic_atom": -97}, {"order": "parallel spins", "energy_meV_per_magnetic_atom": 0}]}, "ground_state": {"method": "r²SCAN", "program": "dft", "energy_above_hull_meV_per_atom": 128}, "notes_on_the_results": {"notes": ["By their coarse meshes of k-points, the list's energies can be several meV off.", "The runs in the list of orders had another structure, spin state or filling of the orbitals than the ground state, so their energies don't measure the coupling of its spins.", "Spins are opposed in 2/3 of the Fe–Fe pairs at 4.56 Å and in none at 6.45 Å. The spins form alternating (100) layers, 3.2 Å apart.", "This is the lowest state found from nine collinear starts. The list's distances and energies, per Fe, are from rougher runs with fewer k-points, on the structure to which parallel spins first relaxed. With the two compared states relaxed and with the full k-points, this state lies 143 meV per Fe below parallel spins. The list leaves out the state without moments, which lies at +124.", "Parallel spins end 93 meV per Fe lower from a later start than from their first one, which may come from another structure, other moments or another filling of the orbitals.", "In its magnetic order, a distortion strains the crystal by up to 1.1%, which is averaged out in the structure that is given.", "The search for the ground state has two passes, and its times and messages cover both. That descent is used where it ends clearly lower. The competing phases had no such descent, so a magnetic one may have a lower state too, which would raise the crystal against it. Other runs, those with parallel spins too, may have ended in higher fillings of the orbitals with no warning, so the differences between the magnetic orders can be off either way.", "The filling of the orbitals can lower the symmetry, and so split sites and k-points that would be equivalent. The space group, polarity and names of k-points here are those of the structure with any slight distortion averaged out. To within 0.01 Å, the relaxed atoms themselves have the space group Imm2."]}}